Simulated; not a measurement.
{"formula": "YSc2Fe", "space_group": "P4/mmm", "property": "relaxed structure and formation energy", "method": {"name": "r²SCAN", "program": "dft", "known_error": "On magnetic metals in our tests, it missed measured formation enthalpies by 0.08 eV per atom and volumes by 2% on average. Its competing phases and elements may have used any of our builds. Put on one zero, their energies agreed within 0.13 meV per atom in nine of ten, but about one magnetic run in fifty ended in another state."}, "notes": ["A learned potential took the relaxation's first steps, and DFT finished it. No distortion of lower symmetry was looked for, except any that an order of spins or orbitals brings, so the crystal may be unstable against one.", "The hull is built from a list of measured and predicted phases of these elements, in the same method. Most of those were relaxed by a learned potential and then loosely by DFT, which in a few left the potential's cell as it was.", "In our tests the cohesive energies of 22 transition metals missed by 0.4 eV per atom on average, and a compound carries its elements' errors in proportion.", "The states at the Fermi level are averaged over about 0.1 eV.", "Our list of phases has no other structure of this formula, so none was compared.", "r²SCAN puts the magnetic metals Cr, Fe and Co too low in energy beside many of their compounds, so one that has been made can seem unstable, most of all where that element is among its competing phases. In our tests, the formation energies of CoSb, Co₂P, Zr₂Co, HfCo₂, FeGe, FeSi and Cr₃Si lay about 0.1 to 0.2 eV per atom above measured ones, but those of Pt's alloys with Cr or Fe (CrPt₃, FePt, FePt₃ and Fe₃Pt) lay about as far below.", "r²SCAN can give a metal moments that are too large, or that the real one lacks, and can choose the wrong order."], "values": {"formation_energy_eV_per_atom": 0.09, "energy_above_hull_meV_per_atom": 152, "cohesive_energy_eV_per_atom": 4.12, "band_gap_eV": 0.0, "states_at_fermi_level_per_eV_per_atom": 1.23, "unenhanced_sommerfeld_coefficient_mJ_per_K2_per_mol_of_atoms": 2.91, "density_g_per_cm3": 4.29, "volume_Å3_per_atom": 22.72, "magnetic_order": "ferromagnetic", "kind_of_order_is_decided_in_this_method": true, "net_moment_μB_per_formula_unit": 0.62, "dimensions_of_bonding": 3, "is_polar": false, "nearest_neighbours_Å": {"Sc–Fe": 2.77, "Y–Y": 3.28}, "neighbours": {"Y": "4 Y at 3.28 Å and 8 Sc at 3.56 Å [cuboctahedron]", "Sc": "4 Fe at 2.77 Å, 5 Sc (1 at 3.03 and 4 at 3.28 Å) and 4 Y at 3.56 Å", "Fe": "8 Sc at 2.77 Å [cube]"}, "shortest_distances_of_other_pairs_Å": {"Fe–Fe": 3.28}, "lowest_mixture_of_other_formulas": [{"formula": "ScFe2", "space_group": "Fd-3m", "share_of_atoms": 0.375, "formation_energy_eV_per_atom": -0.164, "structure_is_from": "the Materials Project"}, {"formula": "Sc", "share_of_atoms": 0.375}, {"formula": "Y", "share_of_atoms": 0.25}], "energy_above_that_mixture_meV_per_atom": 152}, "structure": {"cell": {"a": 3.281, "c": 8.442}, "sites": [["Y", "1a", 0, 0, 0], ["Sc", "2h", 0.5, 0.5, 0.3205], ["Fe", "1b", 0, 0, 0.5]], "relaxed_in": "r²SCAN", "before_relaxation": {"source": "a calculated one from the Alexandria database", "space_group": "P4/mmm", "cell": {"a": 3.185, "c": 8.523}, "sites": [["Y", "1a", 0, 0, 0], ["Sc", "2h", 0.5, 0.5, 0.3258], ["Fe", "1b", 0, 0, 0.5]]}}, "notes_on_the_results": {"notes": ["The formation energy is relative to hcp Y (ferromagnetic in r²SCAN, unlike the real metal; the moments lower that metal by about 40 meV per Y atom), hcp Sc (ferromagnetic in r²SCAN, unlike the real metal; the moments lower that metal by about 40 meV per Sc atom) and ferromagnetic bcc Fe."]}, "run_times": {"relaxation_and_ground_state": ["The learned potential PET-OMat, first guess at the structure, which DFT may not use (4 atoms): 8 s on 4 vCPUs (AMD EPYC).", "r²SCAN single point, 20 runs: from 8 s (4 atoms, 100 k-points, spin-polarised) to 75 s (8 atoms, 243 k-points, spin-polarised, light settings) on 4 vCPUs (Intel Xeon), summing to 12 min.", "r²SCAN single point, 4 runs (16 atoms, spin-polarised, light settings): from 28 s (144 k-points) to 65 s (216 k-points) on 16 vCPUs (Intel Xeon), summing to 2.6 min.", "r²SCAN relaxation, 3 runs (4 atoms, spin-polarised): from 14 s (384 k-points, 2 steps) to 93 s (432 k-points, 5 steps) on 4 vCPUs (Intel Xeon), summing to 2.5 min.", "r²SCAN relaxation, 5 runs (spin-polarised): from 23 s (8 atoms, 256 k-points, 7 steps) to 84 s (16 atoms, 135 k-points, 5 steps) on 16 vCPUs (Intel Xeon), summing to 3.8 min.", "r²SCAN single point, 4 runs (4 atoms, spin-polarised, light settings): from 21 s (486 k-points) to 31 s (432 k-points) on 4 vCPUs (Intel Xeon), summing to 1.7 min.", "r²SCAN single point with band energies (4 atoms, 2,250 k-points, bands at 234 k-points, spin-polarised): 28 s on 16 vCPUs (Intel Xeon).", "Together these used 3.0 vCPU-hours."]}}